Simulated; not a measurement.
{"material": "amorphous SiO₂/largely crystalline HfO₂ with an oxide layer of 50% Ag and 50% Sn", "family": "dipole layers between amorphous silica and largely crystalline hafnia", "design": {"dopant": "Ag", "codopant": "Sn", "share": 50}, "added_cations_1e14_per_cm2": {"Ag": 3.63, "Sn": 3.63}, "method": "Learned potentials made this structure. NEP89 quenched the two films, and PET-MAD relaxed them, and then, with every mass set to 25 u, melted the middle of the stack at 5000 K, held it at 3200 K for 4.5 ps, cooled it to 1400 K in 9 ps and then to 100 K, and relaxed it. r²SCAN at 500 eV (PAW, Γ point, dipole correction) then relaxed it for up to 12 steps, towards 0.12 eV/Å. Atoms tagged 0 stayed where the potentials put them, and those tagged 2 moved as one body. The undoped stacks' and crystalline oxides' values were calculated beforehand in the DFT code, with the same PAW files. A threshold shift is the vacuum step of a blank, which is the same stack with a layer of HfO₂, less this stack's.", "check_against_measurements": "This method missed its check: for six elements, differences between mean shifts were 0.32 V off, where 0.25 was allowed and predicting no change gives 0.44. That supports a large change's direction, and not its size. The other quantities are unchecked. No measured shift was compared for Ag. No measured shift was compared for Sn.", "limits": "There is no silicon channel, gate metal or fixed charge, and the layer was put at the interface by hand. The potentials have no explicit long-range electrostatics. PET-MAD's energies favour large dipoles more than r²SCAN's do, so it probably exaggerates differences between layers. The slab's free faces can set its gap. The melt's height is fixed by an assumed volume for each oxide, which the added thickness mostly repeats.", "note": "This is one small glass. Its step scatters from glass to glass by 0.6 to 1.2 V, depending on the layer, so only the mean of many is a prediction. A state's shares are as the DFT code divides it among the atoms, and another division would give other shares.", "zero_of_the_shifts": "The blank only adds HfO₂ to HfO₂, which should shift nothing, yet its vacuum step lies 0.26 ± 0.05 V from that of the stack with no layer, for an unknown cause. So the zero of these shifts is unsure by about that much, and those from the blank were mostly more negative than the measured ones.", "threshold_shift_of_all_cells_V": {"mean": -0.548, "standard_error": 0.089, "cells": 108, "mean_from_the_stack_with_no_layer": -0.274}, "r2SCAN": {"vacuum_step_hafnia_less_silica_eV": -0.811, "slab_gap_eV": 2.32, "highest_filled_state_shares": {"Si": 0.0, "O": 0.46, "Hf": 0.01, "Sn": 0.01, "Ag": 0.52}, "lowest_empty_state_shares": {"Si": 0.03, "O": 0.54, "Hf": 0.05, "Sn": 0.23, "Ag": 0.15}, "threshold_shift_V": -1.271, "largest_force_left_eV_per_angstrom": 0.074, "dopants": {"Ag": {"effective_coordination_number": 3.67, "oxygen_bond_angstrom": 2.397, "share_of_its_oxygens_on_Si": 0.5, "share_of_its_oxygens_on_Hf": 0.67}, "Sn": {"effective_coordination_number": 5.15, "oxygen_bond_angstrom": 2.045, "share_of_its_oxygens_on_Si": 0.16, "share_of_its_oxygens_on_Hf": 0.84}}, "Si_O_Si_bridges": 44, "oxygens_on_one_Si": 8, "O_O_bonds": 0}, "structure_from_the_learned_potentials": {"cell_angstrom": [10.5, 10.5, 29.0], "elements": "Si Si Si O O Si O Si O O O O O Si O Si O Si O O O Si O O Si O O O O O Si Si Si O Si Si O Si O O O O Si O Si O O O O O Si Si O O O Si Si O O O Si O O Si O O O O O O O O Hf O O O Hf O O O O O O O O O O O Hf Hf O O O O Hf O Hf Hf Hf Hf Hf O O O O Hf O Hf O Hf Hf O O O O Hf O O Hf O Hf Hf Hf O O Hf Hf O Hf Hf O O O O Hf O O O O O O O O O Sn O Ag O Sn Sn O Ag Sn O Ag Ag O O O O O O", "tags": "100000100111101010100010000011111100110000011010001111111110111101101000122212212212222111111221112121211212122211211122211221112212212111221221111111111111111111", "positions_angstrom": [[3.922, 6.798, 12.021], [4.351, 6.326, 8.968], [2.448, 8.462, 8.119], [2.838, 4.144, 6.279], [7.627, 9.33, 5.422], [5.653, 1.527, 7.869], [5.18, 0.722, 9.161], [7.677, 0.293, 6.116], [6.146, 0.677, 6.549], [1.099, 8.746, 14.688], [8.172, 8.073, 12.437], [3.836, 6.214, 10.512], [5.085, 7.925, 11.939], [7.079, 5.138, 6.222], [7.409, 9.7, 14.25], [1.261, 4.443, 6.529], [1.315, 3.472, 10.59], [0.442, 7.311, 6.47], [3.92, 10.097, 11.15], [1.574, 8.473, 6.736], [0.241, 3.421, 5.728], [9.214, 2.897, 6.044], [9.315, 5.688, 12.067], [8.537, 1.519, 5.385], [8.112, 7.9, 6.052], [5.745, 7.101, 8.81], [7.882, 7.853, 7.672], [10.353, 6.924, 7.921], [9.385, 4.202, 9.954], [0.722, 1.027, 11.386], [0.335, 7.312, 9.449], [9.649, 1.312, 11.41], [8.754, 7.056, 11.35], [0.852, 5.956, 10.146], [7.291, 6.694, 8.662], [4.309, 4.074, 6.958], [6.536, 10.066, 11.773], [7.809, 9.64, 12.685], [3.362, 9.729, 8.467], [4.557, 2.524, 7.27], [8.149, 4.062, 5.66], [8.451, 0.153, 7.534], [8.473, 1.536, 8.402], [9.782, 7.943, 10.486], [3.75, 0.231, 9.672], [7.405, 5.312, 7.813], [1.463, 8.436, 9.389], [3.285, 7.091, 8.034], [7.002, 2.208, 8.472], [9.685, 7.836, 5.617], [5.045, 9.517, 12.135], [8.835, 4.207, 11.49], [7.752, 6.512, 10.193], [3.166, 7.494, 15.082], [9.466, 2.812, 12.122], [1.954, 2.071, 11.128], [5.897, 9.694, 14.936], [9.009, 1.267, 9.924], [2.745, 2.429, 12.442], [4.376, 4.826, 8.392], [1.89, 7.469, 14.04], [0.975, 6.148, 14.29], [1.527, 4.231, 16.497], [0.495, 4.461, 9.653], [0.984, 4.418, 8.149], [2.743, 1.464, 9.845], [4.053, 4.448, 15.604], [9.368, 2.627, 7.642], [9.008, 0.18, 12.385], [7.318, 6.586, 5.487], [1.026, 5.926, 5.891], [5.529, 4.662, 6.032], [3.325, 9.669, 19.521], [3.773, 6.293, 21.792], [6.26, 1.046, 23.551], [3.773, 9.792, 21.794], [9.234, 2.91, 19.33], [6.302, 6.293, 21.595], [1.055, 6.289, 21.616], [9.386, 5.789, 17.726], [6.259, 4.544, 23.549], [3.46, 1.039, 23.612], [6.948, 6.387, 17.911], [8.7, 8.04, 23.615], [1.014, 4.539, 23.572], [6.26, 8.049, 23.545], [9.029, 2.786, 21.8], [7.809, 2.104, 14.946], [6.987, 10.058, 19.675], [1.36, 6.922, 19.397], [5.186, 8.688, 19.707], [6.71, 9.827, 17.733], [2.206, 5.02, 19.153], [6.302, 9.8, 21.591], [2.311, 6.29, 23.195], [8.853, 2.998, 17.374], [2.313, 2.977, 19.763], [7.657, 4.647, 17.076], [10.147, 1.038, 22.095], [0.234, 5.552, 16.157], [7.552, 9.791, 23.179], [5.093, 0.935, 19.931], [1.056, 9.791, 21.614], [7.514, 1.518, 19.102], [4.767, 4.353, 20.047], [2.311, 2.788, 23.195], [9.963, 4.656, 20.07], [10.144, 4.537, 22.097], [10.091, 7.566, 19.944], [7.552, 6.29, 23.182], [2.311, 9.79, 23.196], [9.029, 9.788, 21.798], [2.788, 7.912, 20.198], [9.921, 1.017, 19.982], [6.304, 2.789, 21.592], [7.558, 1.326, 16.86], [3.738, 2.918, 18.242], [0.726, 2.669, 18.616], [7.552, 2.787, 23.181], [3.46, 8.04, 23.611], [4.891, 4.542, 22.076], [5.796, 2.89, 19.283], [8.449, 6.348, 19.529], [1.057, 2.784, 21.613], [3.775, 2.791, 21.796], [5.721, 7.994, 17.85], [4.858, 6.204, 15.135], [4.404, 6.396, 17.235], [4.89, 8.044, 22.073], [4.892, 1.042, 22.075], [4.794, 9.813, 13.711], [1.016, 8.041, 23.572], [8.698, 4.537, 23.613], [7.672, 8.194, 19.599], [10.145, 8.04, 22.097], [2.342, 0.956, 19.58], [6.288, 3.045, 17.294], [1.381, 6.977, 17.222], [1.016, 1.042, 23.572], [8.702, 1.036, 23.614], [9.104, 4.705, 15.287], [9.03, 6.29, 21.803], [3.458, 4.542, 23.61], [4.386, 5.807, 13.201], [0.566, 0.57, 18.308], [5.755, 8.208, 15.663], [10.019, 10.424, 15.055], [7.346, 4.107, 12.181], [3.25, 4.724, 17.414], [7.734, 3.836, 14.125], [3.846, 9.13, 17.575], [1.704, 4.384, 13.12], [2.106, 8.81, 16.565], [1.673, 0.324, 16.552], [3.614, 2.805, 14.347], [3.82, 1.206, 16.649], [7.54, 4.272, 19.279], [1.377, 9.178, 18.547], [5.798, 0.549, 15.784], [2.478, 7.457, 12.509], [6.624, 5.124, 15.215], [9.346, 0.376, 17.184]]}, "structure_after_r2SCAN": {"cell_angstrom": [10.5, 10.5, 29.0], "elements": "Si Si Si O O Si O Si O O O O O Si O Si O Si O O O Si O O Si O O O O O Si Si Si O Si Si O Si O O O O Si O Si O O O O O Si Si O O O Si Si O O O Si O O Si O O O O O O O O Hf O O O Hf O O O O O O O O O O O Hf Hf O O O O Hf O Hf Hf Hf Hf Hf O O O O Hf O Hf O Hf Hf O O O O Hf O O Hf O Hf Hf Hf O O Hf Hf O Hf Hf O O O O Hf O O O O O O O O O Sn O Ag O Sn Sn O Ag Sn O Ag Ag O O O O O O", "tags": "100000100111101010100010000011111100110000011010001111111110111101101000122212212212222111111221112121211212122211211122211221112212212111221221111111111111111111", "positions_angstrom": [[3.755, 6.712, 11.945], [4.351, 6.326, 8.968], [2.448, 8.462, 8.119], [2.838, 4.144, 6.279], [7.627, 9.33, 5.422], [5.653, 1.527, 7.869], [5.142, 0.764, 9.172], [7.677, 0.293, 6.116], [6.146, 0.677, 6.549], [0.823, 8.564, 14.502], [8.167, 8.054, 12.452], [3.738, 6.157, 10.443], [4.972, 7.794, 11.906], [7.079, 5.138, 6.222], [7.221, 9.617, 14.239], [1.261, 4.443, 6.529], [1.334, 3.454, 10.632], [0.442, 7.311, 6.47], [3.869, 10.009, 11.082], [1.574, 8.473, 6.736], [0.241, 3.421, 5.728], [9.214, 2.897, 6.044], [9.26, 5.657, 12.05], [8.537, 1.519, 5.385], [8.112, 7.9, 6.052], [5.745, 7.101, 8.81], [7.882, 7.853, 7.672], [10.353, 6.924, 7.921], [9.417, 4.177, 9.915], [0.672, 1.064, 11.503], [0.337, 7.297, 9.457], [9.594, 1.31, 11.435], [8.748, 7.044, 11.356], [0.849, 5.943, 10.15], [7.291, 6.694, 8.662], [4.309, 4.074, 6.958], [6.459, 9.941, 11.733], [7.718, 9.596, 12.696], [3.362, 9.729, 8.467], [4.557, 2.524, 7.27], [8.149, 4.062, 5.66], [8.451, 0.153, 7.534], [8.473, 1.536, 8.402], [9.787, 7.93, 10.5], [3.712, 0.242, 9.662], [7.405, 5.312, 7.813], [1.459, 8.426, 9.383], [3.285, 7.091, 8.034], [7.002, 2.208, 8.472], [9.685, 7.836, 5.617], [4.961, 9.387, 12.057], [8.796, 4.206, 11.412], [7.762, 6.518, 10.179], [2.937, 7.37, 14.92], [9.347, 2.807, 12.122], [1.955, 2.056, 11.201], [5.676, 9.533, 14.849], [9.009, 1.249, 9.922], [2.859, 2.295, 12.473], [4.376, 4.826, 8.392], [1.666, 7.316, 13.868], [0.804, 5.971, 14.133], [1.285, 4.028, 16.248], [0.535, 4.437, 9.674], [0.984, 4.418, 8.149], [2.662, 1.424, 9.869], [3.807, 4.252, 15.361], [9.368, 2.627, 7.642], [8.897, 0.18, 12.401], [7.318, 6.586, 5.487], [1.026, 5.926, 5.891], [5.529, 4.662, 6.032], [2.954, 9.413, 19.324], [3.494, 6.094, 21.538], [5.981, 0.848, 23.297], [3.494, 9.594, 21.54], [8.976, 2.731, 19.071], [6.023, 6.094, 21.34], [0.776, 6.09, 21.361], [9.121, 5.605, 17.494], [5.98, 4.345, 23.295], [3.181, 0.84, 23.358], [6.661, 6.164, 17.661], [8.421, 7.842, 23.361], [0.735, 4.341, 23.318], [5.981, 7.85, 23.29], [8.75, 2.587, 21.546], [7.373, 1.998, 14.664], [6.669, 9.934, 19.427], [0.995, 6.598, 19.163], [4.826, 8.473, 19.524], [6.393, 9.671, 17.505], [1.945, 4.758, 18.904], [6.023, 9.601, 21.336], [2.032, 6.091, 22.941], [8.589, 2.816, 17.112], [1.992, 2.742, 19.525], [7.404, 4.476, 16.813], [9.868, 0.839, 21.841], [-0.014, 5.366, 15.925], [7.274, 9.592, 22.925], [4.861, 0.747, 19.689], [0.777, 9.592, 21.36], [7.257, 1.35, 18.833], [4.557, 4.215, 19.796], [2.032, 2.59, 22.94], [9.758, 4.47, 19.807], [9.865, 4.339, 21.843], [9.759, 7.374, 19.696], [7.273, 6.092, 22.928], [2.032, 9.591, 22.941], [8.75, 9.59, 21.544], [2.403, 7.641, 19.906], [9.629, 0.816, 19.724], [6.025, 2.59, 21.338], [7.298, 1.171, 16.614], [3.495, 2.708, 18.057], [0.443, 2.446, 18.333], [7.273, 2.588, 22.927], [3.181, 7.841, 23.357], [4.612, 4.344, 21.822], [5.532, 2.728, 19.047], [8.125, 6.168, 19.278], [0.778, 2.585, 21.359], [3.496, 2.592, 21.542], [5.46, 7.79, 17.709], [4.605, 6.044, 14.988], [4.122, 6.197, 17.064], [4.611, 7.845, 21.819], [4.613, 0.844, 21.821], [4.617, 9.691, 13.604], [0.736, 7.843, 23.318], [8.419, 4.338, 23.359], [7.276, 7.997, 19.274], [9.866, 7.842, 21.843], [2.062, 0.746, 19.335], [6.023, 2.906, 17.053], [1.092, 6.77, 17.016], [0.737, 0.843, 23.318], [8.423, 0.838, 23.36], [8.857, 4.527, 15.047], [8.751, 6.091, 21.549], [3.18, 4.343, 23.356], [4.16, 5.651, 13.069], [0.244, 0.371, 18.034], [5.52, 8.04, 15.523], [10.053, 10.632, 14.728], [7.24, 4.106, 11.927], [3.023, 4.488, 17.182], [7.478, 3.735, 13.864], [3.539, 8.946, 17.38], [1.956, 3.916, 13.717], [1.81, 8.61, 16.361], [1.372, 0.139, 16.292], [4.373, 2.169, 14.221], [3.481, 0.955, 16.572], [7.308, 4.089, 19.05], [1.024, 9.012, 18.288], [5.485, 0.44, 15.62], [2.31, 7.381, 12.366], [6.386, 5.005, 14.977], [9.066, 0.211, 16.869]]}, "run_times": ["melt and quench of 2 cells with the learned potential PET-MAD, 64 runs (162 atoms): 2,588 to 4,811 s each on 4 vCPUs (AMD EPYC, Intel Xeon).", "r²SCAN relaxation, 127 runs (162 atoms): 123 to 1,212 s each on 16 vCPUs (AMD EPYC, Intel Xeon).", "HSE06 single point, 3 runs (162 atoms): 427 to 565 s each on 16 vCPUs (AMD EPYC)."]}